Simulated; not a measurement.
{"formula": "ErFe2Ge2", "space_group": "I4/mmm", "property": "magnetic ground state among collinear orders", "method": {"name": "r²SCAN", "program": "our DFT code", "known_error": "On metals of V to Ni other than oxides and halides in our tests, it told rightly whether a magnet has a net moment or is an antiferromagnet in 82 of 96, made strong magnets' net moments 14% too large on average, and gave moments to 13 of 22 that have no magnetic order. Its competing phases and elements may have used one too. Put on one zero, their energies agreed within 0.13 meV per atom in nine of ten, but about one magnetic run in fifty ended in another state."}, "notes": ["The moments are spins alone, and a site's is that within a sphere whose radius is about 0.4 of its atom's shortest bond.", "Moments that are too large can reverse the polarisation's sign, as they do in iron.", "Er is calculated as trivalent, with its 4f electrons held in the core, so their moment and levels are left out. Its PAW file is pslibrary's, regenerated with an added f projector that was set by agreement with VASP.", "In our tests r²SCAN made most magnetic metals' net moments too large, a few by over half. A weak moment can be several times too large, and even a large one may not be real."], "caution": "Some of these results are doubtful; see the notes after them.", "values": {"magnetic_order_without_4f_moments": "ferromagnetic", "kind_of_order_is_decided_in_this_method": true, "net_moment_without_4f_moments_μB_per_formula_unit": 5.27, "magnetisation_without_4f_moments_T": 0.75, "site_moments_without_4f_moments_μB": {"Fe": 2.75, "Ge": -0.05}, "spin_polarisation_at_fermi_level_percent_without_4f_moments": -3, "list_of_orders": [{"order": "parallel spins", "energy_meV_per_magnetic_atom": 0}, {"order": "spins opposed in none of the Fe–Fe pairs at 2.75 Å and half at 5.43 Å", "energy_meV_per_magnetic_atom": 15.8}, {"order": "spins opposed in none of the Fe–Fe pairs at 2.75 Å and all at 5.43 Å", "energy_meV_per_magnetic_atom": 35}, {"order": "spins opposed in 1/4 of the Fe–Fe pairs at 2.75 Å and none at 5.43 Å", "energy_meV_per_magnetic_atom": 122}, {"order": "spins opposed in all of the Fe–Fe pairs at 2.75 Å and none at 5.43 Å", "energy_meV_per_magnetic_atom": 243}]}, "structure": {"cell": {"a": 3.887, "c": 10.851}, "sites": [["Er", "2a", 0, 0, 0], ["Fe", "4d", 0, 0.5, 0.25], ["Ge", "4e", 0, 0, 0.3867]], "relaxed_in": "r²SCAN", "starting_structure": "a calculated one from the Materials Project"}, "measured": ["The measured magnetic order of its Er atoms is antiferromagnetic, down to 1.8 K, by magnetisation and heat capacity, on a single crystal (Avila et al., arXiv:cond-mat/0305173, 2003). The calculation holds the 4f electrons of Er in the core, and so leaves out their moments.", "A real order can be non-collinear, or repeat over a longer distance than any of the few arrangements that are calculated."], "ground_state": {"method": "r²SCAN", "program": "our DFT code", "energy_above_hull_meV_per_atom": 0}, "notes_on_the_results": {"notes": ["By their coarse meshes of k-points, the list's energies can be several meV off.", "The polarisation is averaged over about 0.1 eV, and is negative since it favours the minority spin.", "This is the lowest state found from 11 collinear starts. The list's distances and energies, per Fe, are from rougher runs with fewer k-points, on the structure relaxed from parallel spins. With the two compared states relaxed and with the full k-points, the best other state of short period lies 35 meV per Fe higher. An order that turns over less often, as with two layers up and two down, lies closer to parallel spins, at +16.8 meV per Fe with the full k-points, but isn't counted as the best other state. The list leaves out further states, from +166 up."]}}